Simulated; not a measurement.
{"formula": "YbB6", "space_group": "Pm-3m", "property": "relaxed structure and ground state", "method": {"name": "r²SCAN+rVV10", "program": "dft", "spin_orbit_shift_from": {"band gap": "r²SCAN+rVV10+SOC", "formation energy": "r²SCAN+rVV10+SOC"}, "in_general": "The crystal is relaxed with density functional theory in a plane-wave PAW code, using r²SCAN+rVV10, with spin. That is r²SCAN, a meta-GGA functional, with the nonlocal rVV10 term for dispersion forces. DFT starts from a learned potential's guess (PET-MAD or PET-OMat) where that lies near the starting structure, and from the starting structure too where the guess goes far. A few collinear magnetic orders are tried wherever a moment survives, and the relaxation keeps the starting symmetry unless such an order lowers it. All this is at 0 K, for perfectly ordered crystals, without zero-point energy, spin–orbit coupling or a Hubbard U.", "caveats": ["r²SCAN binds trivalent Yb too weakly, by about 0.6 eV for each Yb atom beyond its usual error, and divalent YbCl₂ by 0.4, in our tests against measurement. It also puts Yb's filled 4f levels too high, which narrows the gap of a compound of divalent Yb or closes it."]}, "notes": ["r²SCAN binds trivalent Yb too weakly, by about 0.6 eV for each Yb atom beyond its usual error, and divalent YbCl₂ by 0.4, in our tests against measurement. It also puts Yb's filled 4f levels too high, which narrows the gap of a compound of divalent Yb or closes it."], "structure": {"cell": {"a": 4.104}, "sites": [["Yb", "1a", 0, 0, 0], ["B", "6f", 0.2004, 0.5, 0.5]], "relaxed_in": "r²SCAN+rVV10", "starting_structure": "a calculated one from the Materials Project", "before_relaxation": {"space_group": "Pm-3m", "cell": {"a": 4.128}, "sites": [["Yb", "1a", 0, 0, 0], ["B", "6f", 0.2014, 0.5, 0.5]]}}, "values": {"volume_Å3_per_atom": 9.87, "density_g_per_cm3": 5.72, "formation_energy_eV_per_atom": -0.493, "cohesive_energy_eV_per_atom": 6.21, "band_gap_eV": 0.0, "formation_energy_with_spin_orbit_eV_per_atom": -0.488, "band_gap_with_spin_orbit_eV": 0.0, "magnetic_order": "none"}, "notes_on_the_results": {"notes": ["Relaxed YbB₆: space group Pm-3m, 7 atoms in the primitive cell, 9.87 Å³ per atom, 5.72 g/cm³", "Neighbours: Yb has 24 B at 3.02 Å. B has 5 B (1 at 1.64 and 4 at 1.74 Å) and 4 Yb at 3.02 Å.", "Formation energy: −0.493 eV per atom, from fcc Yb (space group Fm-3m) and α-rhombohedral B (space group R-3m).", "Magnetism: no moments survive from a start with parallel spins.", "Band gap (r²SCAN+rVV10): none, as the valence and conduction bands overlap, by at least 0.04 eV. The density of states at the Fermi level, averaged over about 0.1 eV, is 0.25 per eV per atom.", "Band gap in r²SCAN+rVV10, with spin–orbit coupling: none, or at most 0.04 eV. Without it there is none, as the valence and conduction bands overlap by at least 0.04 eV. The coupling raises the density of states at the Fermi level by 0.25 per eV per atom, to 0.50.", "In r²SCAN+rVV10 the coupling raises the formation energy by 0.005 eV per atom, to −0.488."]}, "run_times": {"this_calculation": ["r²SCAN+rVV10 single point, 5 runs (7 atoms): from 3 s (864 k-points) to 7 s (128 k-points, spin-polarised) on 4 vCPUs (AMD EPYC), summing to 21 s.", "r²SCAN+rVV10 relaxation (7 atoms, 256 k-points, 6 steps): 9 s on 4 vCPUs (AMD EPYC).", "r²SCAN+rVV10 single point with band energies, 3 runs (7 atoms, 686 k-points): from 4 s (bands at 38 k-points) to 5 s (bands at 140 k-points) on 4 vCPUs (AMD EPYC), summing to 13 s.", "r²SCAN+rVV10 single point with band energies (7 atoms, 686 k-points, bands at 387 k-points): 4 s on 16 vCPUs (AMD EPYC).", "r²SCAN+rVV10 single point with density of states (7 atoms, 256 k-points, 2,048-point k-mesh for the density of states): 4 s on 4 vCPUs (AMD EPYC).", "r²SCAN+rVV10+SOC single point with density of states (7 atoms, 256 k-points, 2,048-point k-mesh for the density of states): 10 s on 16 vCPUs (AMD EPYC).", "r²SCAN+rVV10+SOC single point with band energies (7 atoms, 256 k-points, bands at 11 k-points): 11 s on 4 vCPUs (AMD EPYC).", "Together these used 7.6 vCPU-minutes."]}}